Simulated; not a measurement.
{"formula": "Ti4NbC3N2", "space_group": "R-3m", "property": "electric field gradients and quadrupole couplings", "method": {"name": "r²SCAN", "program": "dft", "known_error": "In our tests on 74 crystals, 83 quadrupole couplings of various elements lay typically 10% from the measured ones, and within 25% four times in five, though small ones can be far off."}, "notes": ["The gradients are for atoms at rest. Vzz is the tensor's principal value of largest size. A coupling is the size of eQVzz/h, for the isotope's tabulated quadrupole moment Q (Stone, IAEA, INDC(NDS)-0833, 2021). A site's number counts its element's sites in the structure's order."], "values": {"sites": {"Ti1": {"Vzz_1e21_V_per_m2": 0.18, "asymmetry": 0.0, "isotope": "49Ti", "quadrupole_coupling_size_MHz": 1.09, "highest_NQR_line_MHz": 0.233}, "Ti2": {"Vzz_1e21_V_per_m2": 0.68, "asymmetry": 0.0, "isotope": "49Ti", "quadrupole_coupling_size_MHz": 4.06, "highest_NQR_line_MHz": 0.871}, "Nb": {"Vzz_1e21_V_per_m2": -1.02, "asymmetry": 0.0, "Vzz_axis": "along c", "isotope": "93Nb", "quadrupole_coupling_size_MHz": 7.85, "highest_NQR_line_MHz": 1.31}, "C1": {"Vzz_1e21_V_per_m2": 0.05, "asymmetry": 0.0}, "C2": {"Vzz_1e21_V_per_m2": 0.09, "asymmetry": 0.0}, "N": {"Vzz_1e21_V_per_m2": -0.29, "asymmetry": 0.0, "isotope": "14N", "quadrupole_coupling_size_MHz": 0.145, "highest_NQR_line_MHz": 0.108}}}, "structure": {"cell": {"a": 3.056, "c": 37.485}, "sites": [["Ti", "6c", 0, 0, 0.199], ["Ti", "6c", 0, 0, 0.4008], ["Nb", "3a", 0, 0, 0], ["C", "3b", 0, 0, 0.5], ["C", "6c", 0, 0, 0.2976], ["N", "6c", 0, 0, 0.1008]], "relaxed_in": "r²SCAN", "starting_structure": "a calculated one, made by putting other elements into a structure from the Materials Project or the Crystallography Open Database and relaxing it with the learned potential PET-OMat"}, "ground_state": {"method": "r²SCAN", "program": "dft", "energy_above_hull_meV_per_atom": 10, "magnetic_order": "none"}, "notes_on_the_results": {"notes": ["By Löwdin's projections, Nb's d orbitals hold 3.96 electrons, and dxy + dx²−y² − (dxz + dyz)/2 − dz² is −0.01, with z along the axis of Vzz. These counts move charge from anions to cations, so they compare only between sites with like neighbours, and to about 0.03 electron. A positive imbalance makes Vzz more positive, but uneven p orbitals, which aren't counted, often outweigh it.", "At Ti1, Ti2, C1, C2 and N, a coarser mesh of k-points may change the gradient by up to a quarter, or by 0.04 × 10²¹ V/m² where it is small."]}, "run_times": {"this_property": ["r²SCAN single point with electric field gradients, 2 runs (10 atoms): 11 s (1,936 k-points) and 18 s (5,292 k-points) on 16 vCPUs (AMD EPYC).", "r²SCAN single point (10 atoms, 1,024 k-points): 19 s on 4 vCPUs (AMD EPYC).", "Together these used 9.0 vCPU-minutes."]}}